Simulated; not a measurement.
{"formula": "NdBe13", "space_group": "Fm-3c", "property": "optical response and colour of a metal", "method": {"name": "r²SCAN", "program": "our DFT code", "known_error": "In our tests on 21 metals, its reflectance near 633 nm missed the measured one by 4 percentage points in the median, but by 19 to 28 in copper, TiN and AuAl₂, and in an earlier test by 38 in VN."}, "notes": ["The spectrum is that of independent particles, without local fields or spin–orbit coupling. The free electrons' damping isn't calculated, but taken as 0.1 eV. The transitions between bands are smeared by 0.1 eV, and their lifetimes, which would smooth peaks and dips, are left out.", "A reflectance is a flat surface's at normal incidence, and the colour is that of its mirror reflection in daylight. They and ε are means over polarisations. The film is free-standing and has that mean ε, and the sunlight is AM1.5G. The sphere is far smaller than the wavelength, and a value for a range is a mean over photon energy. The dip is the lowest clear local minimum from 390 to 750 nm, and its place is only rough.", "The 4f electrons of Nd are held in the core, so every transition from or to them is missing.", "The lowest plasmon is taken as the first energy at which ε₁ rises through zero with an ε₂ under 2, or under 5 if that zero is sharp. The strongest peak of energy loss can lie far higher. Over 8 eV ε₁ often grazes zero, so the plasmon can be many eV wide, and another zero could have counted. Its energy hasn't been tested against measurement.", "The remaining notes are on the crystal's structure and ground state.", "Nd is calculated as trivalent, with its 4f electrons held in the core, so their moment and levels are left out. Its PAW file is pslibrary's, regenerated with an added f projector that was set by agreement with VASP."], "values": {"unscreened_plasma_energy_of_free_electrons_eV": 4.15, "lowest_plasmon_eV": 16.89, "interband_onset_eV": null, "reflectance_percent": {"450 nm": 43, "550 nm": 45, "633 nm": 46, "650 nm": 47}, "permittivity_at_633_nm": {"ε1": 3.0, "ε2": 15}, "dip_in_reflectance": {"wavelength_nm": 410, "reflectance_percent": 42}, "interband_ε2": {"0.5 eV": 56, "0.75 eV": 21, "1 eV": 18, "1.25 eV": 14, "1.5 eV": 13, "2 eV": 15, "3 eV": 13, "5 eV": 10}, "colour_CIELAB": {"L*": 73, "a*": 1, "b*": 3, "C*": 3}, "sunlight_absorbed_by_an_opaque_piece_percent": 46, "daylight_through_a_10_nm_film_percent": 30, "absorption_of_a_small_sphere_in_water_um2_per_um3": {"400 to 700 nm": 15, "700 to 1350 nm": 8.3}, "mean_interband_ε2_from_800_to_2500_nm": 20}, "structure": {"cell": {"a": 10.312}, "sites": [["Nd", "8a", 0.25, 0.25, 0.25], ["Be", "8b", 0, 0, 0], ["Be", "96i", 0, 0.1125, 0.1757]], "relaxed_in": "r²SCAN", "starting_structure": "a calculated one from the Materials Project"}, "ground_state": {"method": "r²SCAN", "program": "our DFT code", "energy_above_hull_meV_per_atom": 0, "magnetic_order_without_4f_moments": "none"}, "notes_on_the_results": {"notes": ["The mean ε₁ first rises through zero at 1.45 eV, but with an ε₂ of 14 that is too damped to count as a plasmon. The lowest zero that is sharp, or has little loss, is the plasmon at 16.89 eV.", "Up to 8 eV, the mean ε₂ of the transitions between bands has a local peak of 17 at 4.4 eV. It is already over 1 at 0.3 eV, the lowest energy that is looked at, so no onset is given. A clear window, in which it stays under 1 just above the plasmon, is looked for only where the plasmon lies under 5 eV.", "The absorption of a small sphere of it in water has no strong, clear peak between 0.5 and 5 eV, but rises to 51 μm² per μm³ by 5 eV. The sphere's plasmon needs ε₁ near −3.5 and a small ε₂."]}, "run_times": {"this_property": ["Our DFT code, r²SCAN single point with independent-particle optics (28 atoms, 6×6×6 k-mesh, 103 empty bands): 6.7 min on 4 vCPUs (AMD EPYC)."]}}